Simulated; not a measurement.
{"formula": "K3SeF", "space_group": "Pm-3m", "property": "relaxed structure and formation energy", "method": {"name": "r²SCAN+rVV10", "program": "dft", "known_error": "On compounds with a large volume per atom in our tests, it missed measured formation enthalpies by 0.06 eV per atom and volumes by 1.7% on average. Its competing phases and elements may have used any of our builds. Put on one zero, their energies agreed within 0.13 meV per atom in nine of ten, but about one magnetic run in fifty ended in another state."}, "notes": ["A learned potential took the relaxation's first steps, and DFT finished it. No distortion of lower symmetry was looked for, except any that an order of spins or orbitals brings, so the crystal may be unstable against one.", "The hull is built from a list of measured and predicted phases of these elements, in the same method. Most of those were relaxed by a learned potential and then loosely by DFT, which in a few left the potential's cell as it was.", "The formation energy is relative to bcc K, trigonal Se and F₂ molecules.", "Our list of phases has no other structure of this formula, so none was compared.", "The gap in r²SCAN+rVV10 is typically 20 to 30% too narrow, by our tests."], "structure": {"cell": {"a": 5.055}, "sites": [["K", "3c", 0, 0.5, 0.5], ["Se", "1a", 0, 0, 0], ["F", "1b", 0.5, 0.5, 0.5]], "relaxed_in": "r²SCAN+rVV10", "before_relaxation": {"source": "a calculated one from the Alexandria database", "space_group": "Pm-3m", "cell": {"a": 5.172}, "sites": [["K", "3c", 0, 0.5, 0.5], ["Se", "1a", 0, 0, 0], ["F", "1b", 0.5, 0.5, 0.5]]}}, "values": {"formation_energy_eV_per_atom": -1.978, "energy_above_hull_meV_per_atom": 0, "cohesive_energy_eV_per_atom": 3.25, "band_gap_eV": 2.99, "gap_is_direct": true, "least_direct_gap_eV": 2.99, "density_g_per_cm3": 2.77, "volume_Å3_per_atom": 25.84, "magnetic_order": "none", "dimensions_of_bonding": 3, "is_polar": false, "nearest_neighbours_Å": {"K–F": 2.53, "K–Se": 3.57}, "neighbours": {"K": "2 F at 2.53 Å (180° apart), 8 K at 3.57 Å and 4 Se at 3.57 Å [KF₂Se₄ octahedron]", "Se": "12 K at 3.57 Å", "F": "6 K at 2.53 Å"}, "lowest_mixture_of_other_formulas": [{"formula": "K2Se", "space_group": "Fm-3m", "share_of_atoms": 0.6, "formation_energy_eV_per_atom": -1.292, "structure_is_from": "the Materials Project"}, {"formula": "KF", "space_group": "Fm-3m", "share_of_atoms": 0.4, "formation_energy_eV_per_atom": -2.967, "structure_is_from": "the Materials Project"}], "energy_above_that_mixture_meV_per_atom": -16}, "notes_on_the_results": {"notes": ["The relaxed crystal is itself among the listed phases, one from Alexandria.", "No moments survive from a start with parallel spins.", "The band gap is direct, at Γ."]}, "run_times": {"relaxation_and_ground_state": ["The learned potential PET-MAD, first guess at the structure, which DFT may not use (5 atoms): 9 s on 4 vCPUs (AMD EPYC).", "r²SCAN+rVV10 single point, 2 runs (5 atoms): 3 s (5×5×5 k-mesh, spin-polarised) and 13 s (500 k-points) on 4 vCPUs (AMD EPYC).", "r²SCAN+rVV10 relaxation (5 atoms, 5×5×5 k-mesh, 4 steps): 4 s on 4 vCPUs (AMD EPYC 9R45).", "r²SCAN+rVV10 single point with band energies, 2 runs (5 atoms, 5×5×5 k-mesh): 3 s (bands at 2 k-points) and 4 s (bands at 36 k-points) on 4 vCPUs.", "Together these used 2.4 vCPU-minutes."]}}